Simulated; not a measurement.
{"formula": "SrCa4Pd2", "space_group": "P2_1/m", "property": "plasma frequency and Fermi velocity", "method": {"name": "r²SCAN", "program": "The DFT code and BoltzTraP2 26.3.1", "known_error": "In our tests on 28 metals, its plasma frequencies missed the measured ones by 13% in the median and were mostly too high, most of all in the magnets Fe and FeSn, at 1.7 and 2.6 times the measured."}, "notes": ["BoltzTraP2 interpolated the bands from 7612 irreducible k-points. The sums over the Fermi surface are at 300 K, without spin–orbit coupling. The plasma frequency is Drude's, unscreened. All electrons are taken to have one mean free path λ, which isn't calculated. Correlations that make electrons heavier are left out."], "values": {"plasma_frequency_eV": 2.41, "rms_fermi_velocity_1e5_m_per_s": 3.69, "resistivity_times_mean_free_path_1e-16_ohm_m2": 33.7, "lowest_plasma_frequency_eV": 2.34, "highest_plasma_frequency_eV": 2.54, "resistivity_times_mean_free_path_along_best_axis_1e-16_ohm_m2": 31.3, "resistivity_times_mean_free_path_along_worst_axis_1e-16_ohm_m2": 35.8}, "structure": {"cell": {"a": 8.035, "b": 6.717, "c": 8.825, "beta": 113.43}, "sites": [["Sr", "2e", 0.003, 0.25, 0.3369], ["Ca", "2e", 0.3294, 0.25, 0.7723], ["Ca", "2e", 0.6248, 0.25, 0.483], ["Ca", "4f", 0.2466, 0.0001, 0.0779], ["Pd", "2e", 0.5869, 0.25, 0.1274], ["Pd", "2e", 0.9764, 0.25, 0.7895]], "relaxed_in": "r²SCAN", "starting_structure": "a calculated one from the Alexandria database"}, "ground_state": {"method": "r²SCAN", "program": "dft", "energy_above_hull_meV_per_atom": 53, "magnetic_order": "none"}, "notes_on_the_results": {"notes": ["The plasma frequency is 2.54 eV at 15° from [10−1], 2.35 along b and 2.34 at 9° from [101], with a root mean square of 2.41. On their own k-mesh, these sums have 0.51 states per eV and atom at the Fermi level.", "The resistivity times λ is 31.3 × 10⁻¹⁶ Ω m² at 17° from a, 34.3 along b and 35.8 at 17° from the normal to the ab plane, with a harmonic mean of 33.7."]}, "run_times": {"this_property": ["r²SCAN single point with band energies, 19 runs (14 atoms, 120 k-points): from 11 s (bands at 56 k-points) to 73 s (bands at 1,088 k-points) on 16 vCPUs, summing to 14 min.", "BoltzTraP2, band interpolation and Boltzmann transport, 5 runs (14 atoms): from 2 s (7 bands, 56 irreducible k-points) to 31 s (8 bands, 2,685 irreducible k-points) on 4 vCPUs (Intel Xeon), summing to 44 s.", "BoltzTraP2, band interpolation and Boltzmann transport (14 atoms, 8 bands, 7,612 irreducible k-points): 3.0 min on 32 vCPUs (AMD EPYC).", "Together these used 5.3 vCPU-hours."]}}